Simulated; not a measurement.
{"formula": "NaMnI4", "space_group": "C2/m", "property": "band gap", "method": {"name": "HSE06, without phonons or spin–orbit coupling", "program": "dft", "known_error": "In our tests HSE06 and r²SCAN disagreed on which magnets are half-metals, as on Co₂MnSi and Co₂FeSi, and we have no test of one spin's gap against measurement."}, "notes": ["HSE06 exaggerates a metal's splitting of the spins, and can make a half-metal of one that really has no such gap, or no moments.", "The calculation keeps the crystal's symmetry, so it could miss a gap that needs orbitals or charges to order, or atoms to pair.", "The remaining notes are on the crystal's structure and ground state.", "r²SCAN+U+rVV10 can choose the wrong magnetic order, or give one to a crystal that really has none."], "caution": "The crystal's structure or ground state is in some doubt; see the notes after the results.", "structure": {"cell": {"a": 14.433, "b": 4.241, "c": 7.641, "beta": 116.81}, "sites": [["Na", "2a", 0, 0, 0], ["Mn", "2d", 0, 0.5, 0.5], ["I", "4i", 0.1293, 0, 0.7622], ["I", "4i", 0.3756, 0, 0.6843]], "relaxed_in": "r²SCAN+U+rVV10 (U = 1.7 eV on Mn)", "starting_structure": "a calculated one from the Alexandria database"}, "values": {"band_gap_eV": 0.0, "gap_of_one_spin_eV": 3.21, "sizes_of_the_largest_moments_within_atomic_spheres_μB": {"Mn": 4.34, "I": 0.12}}, "ground_state": {"method": "r²SCAN+U+rVV10", "program": "dft", "energy_above_hull_meV_per_atom": 108, "band_gap_eV": 0.0, "band_gap_with_spin_orbit_eV": 0.0, "magnetic_order": "ferromagnetic"}, "notes_on_the_results": {"notes": ["It is a half-metal in HSE06: the minority spin has a gap of 3.21 eV, with the Fermi level about 0.3 eV above the gap's lower edge.", "In r²SCAN+U+rVV10 it isn't a half-metal.", "The remaining notes are on the crystal's structure and ground state.", "The crystal comes out as a metal with its U, which suits insulators: a U favours moments, and an order of charges or orbitals that would open a gap can be missed.", "Spin–orbit coupling takes the ground state's density of states at the Fermi level from 0.41 to 0.63 per eV per atom. So large a change may come from a sharp peak, and is then unreliable."]}, "run_times": {"this_property": ["HSE06 single point with band energies, 2 runs (6 atoms, 80 k-points, bands at 9 k-points, spin-polarised): 75 to 91 s each on 16 vCPUs (Intel Xeon).", "PBEsol+U single point, 2 runs (6 atoms, 16 k-points, spin-polarised): 7 to 9 s each on 4 vCPUs (Intel Xeon).", "PBEsol+U search for the lowest filling of the orbitals (6 atoms, 16 k-points, spin-polarised, light settings): 9 s on 4 vCPUs (Intel Xeon).", "Together these used 46 vCPU-minutes."]}}